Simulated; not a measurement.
{"formula": "Li2BeF4", "space_group": "R-3", "property": "relaxed structure and ground state", "method": {"name": "RPBE", "program": "dft", "in_general": "The crystal is relaxed with density functional theory in a plane-wave PAW code, using RPBE, a GGA functional, with spin. DFT starts from a learned potential's guess (PET-MAD or PET-OMat) where that lies near the starting structure, and from the starting structure too where the guess goes far. A few collinear magnetic orders are tried wherever a moment survives, and the relaxation keeps the starting symmetry unless such an order lowers it. All this is at 0 K, for perfectly ordered crystals, without zero-point energy, spin–orbit coupling, a Hubbard U or long-range dispersion forces."}, "values": {"volume_Å3_per_atom": 11.92, "density_g_per_cm3": 1.97, "formation_energy_eV_per_atom": -3.038, "band_gap_eV": 7.69, "least_direct_gap_eV": 7.69, "magnetic_order": "none"}, "structure": {"cell": {"a": 13.744, "c": 9.182}, "sites": [["Li", "18f", 0.0112, 0.2062, 0.0842], ["Li", "18f", 0.0195, 0.2129, 0.4178], ["Be", "18f", 0.012, 0.2086, 0.7509], ["F", "18f", 0.0036, 0.3196, 0.75], ["F", "18f", 0.0721, 0.2031, 0.8953], ["F", "18f", 0.0773, 0.2054, 0.6091], ["F", "18f", 0.1032, 0.2149, 0.2497]], "relaxed_in": "RPBE", "starting_structure": "a measured one from the Crystallography Open Database", "before_relaxation": {"space_group": "R-3", "cell": {"a": 13.29, "c": 8.91}, "sites": [["Li", "18f", 0.0163, 0.2073, 0.0849], ["Li", "18f", 0.0215, 0.2154, 0.4184], ["Be", "18f", 0.0155, 0.2117, 0.7507], ["F", "18f", 0.0059, 0.3232, 0.7514], ["F", "18f", 0.075, 0.2035, 0.8959], ["F", "18f", 0.0818, 0.2092, 0.6077], ["F", "18f", 0.1058, 0.2163, 0.2519]]}}, "measured": ["Measured at an unlisted temperature: a = 13.290 Å and c = 8.910 Å (Burns and Gordon, Acta Crystallographica 20, 135, 1966; COD 2310361). The relaxed volume is 10.2% larger. In the measured cell, the relaxed fractional coordinates put every atom within 0.07 Å of its measured place."], "notes_on_the_results": {"notes": ["Relaxed Li₂BeF₄: space group R-3, 42 atoms in the primitive cell, 11.92 Å³ per atom, 1.97 g/cm³", "Neighbours: Li1 and Li2 have 4 F at 1.91 to 1.97 Å [LiF₄ tetrahedron, angles 104 to 118°]. Be has 4 F (1 at 1.58 and 3 at 1.59 Å) [BeF₄ tetrahedron]. F1, F2, F3 and F4 have 1 Be at 1.58 to 1.59 Å and 2 Li at 1.91 to 1.97 Å. The shortest Li–Be distance is 3.06 Å and Li–Li 3.07 Å.", "Formation energy: −3.038 eV per atom, from bcc Li (space group Im-3m), hcp Be (space group P6_3/mmc) and F₂ molecules.", "Magnetism: no moments survive from a start with parallel spins.", "Band gap (RPBE): 7.69 eV, direct, at Γ. The valence bands are as high at a point near k = (0.07, 0, 0.27), to within 0.01 eV. Here k is in the reciprocal axes of the conventional cell."]}, "run_times": {"this_calculation": ["The learned potential PET-MAD, first guess at the structure, which DFT may not use (42 atoms): 11 s on 4 vCPUs (AMD EPYC).", "RPBE single point (42 atoms, 3×3×3 k-mesh, spin-polarised): 13 s on 4 vCPUs (AMD EPYC).", "RPBE single point (42 atoms, 100 k-points): 9 s on 16 vCPUs (AMD EPYC).", "RPBE relaxation (42 atoms, 3×3×3 k-mesh, 7 steps): 10 s on 16 vCPUs (AMD EPYC).", "RPBE single point with band energies, 2 runs (42 atoms, 3×3×3 k-mesh): 6 s (bands at 22 k-points) and 8 s (bands at 48 k-points) on 16 vCPUs (AMD EPYC).", "Together these used 10 vCPU-minutes."]}}